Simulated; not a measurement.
{"formula": "Cs3Bi2Br9", "space_group": "P-3m1", "property": "electric field gradients and quadrupole couplings", "method": {"name": "r²SCAN+rVV10", "program": "dft", "known_error": "In our tests on 74 crystals, 83 quadrupole couplings of various elements lay typically 10% from the measured ones, and within 25% four times in five, though small ones can be far off."}, "notes": ["The gradients are for atoms at rest. Vzz is the tensor's principal value of largest size. A coupling is the size of eQVzz/h, for the isotope's tabulated quadrupole moment Q (Stone, IAEA, INDC(NDS)-0833, 2021, and for Bi arXiv:2503.19488). A site's number counts its element's sites in the structure's order. The gradients are calculated with harder PAW data than usual, which can change the gradients at elements other than Bi by about a tenth.", "Spin–orbit coupling is left out, which can move the gradients at and beside Bi. In our tests it moved some heavy elements' by next to nothing, and Bi's in Bi₂Se₃ by over half.", "The remaining notes are on the crystal's structure and ground state.", "Without spin–orbit coupling, the gap in r²SCAN+rVV10 of a compound of Pb, Bi or Po can be far wider than the real one, as it is in PbTe and Bi₂Te₃.", "With spin–orbit coupling a gap in r²SCAN+rVV10 is usually too narrow, so it needn't be nearer the real one than the gap without."], "structure": {"cell": {"a": 7.896, "c": 9.798}, "sites": [["Cs", "1a", 0, 0, 0], ["Cs", "2d", "1/3", "2/3", 0.336], ["Bi", "2d", "1/3", "2/3", 0.8068], ["Br", "3e", 0.5, 0, 0], ["Br", "6i", 0.1638, 0.8362, 0.6593]], "relaxed_in": "r²SCAN+rVV10", "starting_structure": "a measured one from the Crystallography Open Database"}, "values": {"sites": {"Cs1": {"Vzz_1e21_V_per_m2": -0.25, "asymmetry": 0.0, "isotope": "133Cs", "quadrupole_coupling_size_MHz": 0.021, "highest_NQR_line_MHz": 0.004}, "Cs2": {"Vzz_1e21_V_per_m2": 0.73, "asymmetry": 0.0, "isotope": "133Cs", "quadrupole_coupling_size_MHz": 0.061, "highest_NQR_line_MHz": 0.013}, "Bi": {"Vzz_1e21_V_per_m2": -2.77, "asymmetry": 0.0, "Vzz_axis": "along c", "isotope": "209Bi", "quadrupole_coupling_size_MHz": 28.3, "highest_NQR_line_MHz": 4.71}, "Br1": {"Vzz_1e21_V_per_m2": 23.6, "asymmetry": 0.03, "isotope": "79Br", "quadrupole_coupling_size_MHz": 176, "highest_NQR_line_MHz": 88.2}, "Br2": {"Vzz_1e21_V_per_m2": 27.0, "asymmetry": 0.0, "isotope": "79Br", "quadrupole_coupling_size_MHz": 202, "highest_NQR_line_MHz": 101}}}, "ground_state": {"method": "r²SCAN+rVV10", "program": "dft", "energy_above_hull_meV_per_atom": 0, "magnetic_order": "none"}, "notes_on_the_results": {"notes": ["By Löwdin's projections, Bi's p orbital along the axis of Vzz holds 0.70 electrons, and the two across it 0.68 each on average. These counts move charge from anions to cations, so they compare only between sites with like neighbours, and to about 0.03 electron. In our tests an imbalance of under 0.2 electron followed the gradient poorly."]}, "run_times": {"this_property": ["r²SCAN+rVV10 single point with electric field gradients (14 atoms, 100 k-points, 800 eV cutoff): 90 s on 4 vCPUs (AMD EPYC).", "r²SCAN+rVV10 single point (14 atoms, 100 k-points): 34 s on 4 vCPUs (AMD EPYC).", "Together these used 8.3 vCPU-minutes."]}}